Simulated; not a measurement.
{"series": "The ions of MCp(C2H4), in the gas", "what_changes": "the central atom, M", "about": "These values are gathered from the members' own records, and the series may have further members that aren't given here. A pair of members is compared in the methods that have both. The methods disagree on it if two put it in opposite orders, each by more than any stated margin, and it's otherwise too close to tell if one is within that margin. Signs are counted likewise. A percentage is null where the mean size is within the margin. Agreement between methods doesn't show that they're right.", "quantities": [{"quantity": "the vertical ionisation energy, in eV", "methods_and_checks": ["Single points in PySCF, in a triple-zeta basis with diffuse functions (quadruple zeta for CCSD(T)), on ωB97X-D3(BJ) structures, with a shared spin–orbit shift and, unless the value is vertical, zero-point energy. A member may never have been made. The check that follows covers only the members that are marked as within it. On 24 measured vertical ionisation energies of transition metals' compounds (d⁰ and d¹⁰ halides and oxides, metallocenes and two carbonyls), ωB97M-V is off by a mean of 0.22 eV (2.3%), which passes the limit of 5% that was set beforehand, as do its trends."], "members": [{"member": "CoCp(C2H4)", "note": "In the reference determinant of CCSD(T), CoCp(C2H4) is a mixture of spins (⟨S²⟩ is 2.24, against 2.00 for a pure triplet), which makes CCSD(T) and B2GP-PLYP-D3(BJ) less sure. ", "ωB97M-V": 7.35, "PBE0-D3(BJ)": 7.28, "r²SCAN-D4": 7.35, "B2GP-PLYP-D3(BJ)": 7.29, "CCSD(T)": 7.41}, {"member": "RhCp(C2H4)", "ωB97M-V": 6.96, "PBE0-D3(BJ)": 6.87, "r²SCAN-D4": 6.81, "B2GP-PLYP-D3(BJ)": 6.99, "CCSD(T)": 7.01}, {"member": "IrCp(C2H4)", "ωB97M-V": 7.13, "PBE0-D3(BJ)": 7.05, "r²SCAN-D4": 6.98, "B2GP-PLYP-D3(BJ)": 7.13, "CCSD(T)": 7.18}, {"member": "CuCp(C2H4)", "ωB97M-V": 7.5, "PBE0-D3(BJ)": 7.43, "r²SCAN-D4": 7.36, "B2GP-PLYP-D3(BJ)": 7.58, "CCSD(T)": 7.61}], "agreement": {"margin": 0.05, "all methods": {"on_each_member's_sign": {"agree": 4, "disagree": 0}, "on_each_pair's_order": {"agree": 5, "disagree": 0, "too_close_to_tell": 1}}, "PBE0-D3(BJ) against ωB97M-V": {"on_each_member's_sign": {"agree": 4, "disagree": 0}, "on_each_pair's_order": {"agree": 6, "disagree": 0}, "mean_difference": -0.0775, "mean_absolute_difference_as_percent_of_the_mean_size": 1.1, "mean_absolute_difference_in_changes_between_members_as_percent_of_their_mean_size": 3.8}, "r²SCAN-D4 against ωB97M-V": {"on_each_member's_sign": {"agree": 4, "disagree": 0}, "on_each_pair's_order": {"agree": 5, "disagree": 0, "too_close_to_tell": 1}, "mean_difference": -0.11, "mean_absolute_difference_as_percent_of_the_mean_size": 1.5, "mean_absolute_difference_in_changes_between_members_as_percent_of_their_mean_size": 25.0}, "B2GP-PLYP-D3(BJ) against ωB97M-V": {"on_each_member's_sign": {"agree": 4, "disagree": 0}, "on_each_pair's_order": {"agree": 6, "disagree": 0}, "mean_difference": 0.0125, "mean_absolute_difference_as_percent_of_the_mean_size": 0.6, "mean_absolute_difference_in_changes_between_members_as_percent_of_their_mean_size": 24.5}, "CCSD(T) against ωB97M-V": {"on_each_member's_sign": {"agree": 4, "disagree": 0}, "on_each_pair's_order": {"agree": 6, "disagree": 0}, "mean_difference": 0.0675, "mean_absolute_difference_as_percent_of_the_mean_size": 0.9, "mean_absolute_difference_in_changes_between_members_as_percent_of_their_mean_size": 10.3}}}, {"quantity": "the adiabatic ionisation energy, in eV", "methods_and_checks": ["Single points in PySCF, in a triple-zeta basis with diffuse functions (quadruple zeta for CCSD(T)), on ωB97X-D3(BJ) structures, with a shared spin–orbit shift and, unless the value is vertical, zero-point energy. A member may never have been made. Each ion has the lowest form that any start reached. Other isomers weren't searched for, and may lie lower. The check that follows covers only the members that are marked as within it. On 23 measured adiabatic ionisation energies of transition metals' compounds (small oxides, carbonyls, Cp compounds and three monofluorides), ωB97M-V is off by a mean of 0.22 eV (2.9%), which passes the limit of 5% that was set beforehand, as do its trends."], "members": [{"member": "CoCp(C2H4)", "note": "In the reference determinant of CCSD(T), CoCp(C2H4) is a mixture of spins (⟨S²⟩ is 2.24, against 2.00 for a pure triplet), which makes CCSD(T) and B2GP-PLYP-D3(BJ) less sure. ", "ωB97M-V": 6.72, "PBE0-D3(BJ)": 6.73, "r²SCAN-D4": 6.91, "B2GP-PLYP-D3(BJ)": 6.66, "CCSD(T)": 6.82}, {"member": "RhCp(C2H4)", "ωB97M-V": 6.59, "PBE0-D3(BJ)": 6.57, "r²SCAN-D4": 6.57, "B2GP-PLYP-D3(BJ)": 6.7, "CCSD(T)": 6.7}, {"member": "IrCp(C2H4)", "ωB97M-V": 6.8, "PBE0-D3(BJ)": 6.79, "r²SCAN-D4": 6.79, "B2GP-PLYP-D3(BJ)": 6.86, "CCSD(T)": 6.9}, {"member": "CuCp(C2H4)", "ωB97M-V": 7.31, "PBE0-D3(BJ)": 7.3, "r²SCAN-D4": 7.28, "B2GP-PLYP-D3(BJ)": 7.48, "CCSD(T)": 7.47}], "agreement": {"margin": 0.05, "all methods": {"on_each_member's_sign": {"agree": 4, "disagree": 0}, "on_each_pair's_order": {"agree": 4, "disagree": 1, "too_close_to_tell": 1}}, "PBE0-D3(BJ) against ωB97M-V": {"on_each_member's_sign": {"agree": 4, "disagree": 0}, "on_each_pair's_order": {"agree": 6, "disagree": 0}, "mean_difference": -0.0075, "mean_absolute_difference_as_percent_of_the_mean_size": 0.2, "mean_absolute_difference_in_changes_between_members_as_percent_of_their_mean_size": 4.0}, "r²SCAN-D4 against ωB97M-V": {"on_each_member's_sign": {"agree": 4, "disagree": 0}, "on_each_pair's_order": {"agree": 5, "disagree": 1}, "mean_difference": 0.0325, "mean_absolute_difference_as_percent_of_the_mean_size": 0.9, "mean_absolute_difference_in_changes_between_members_as_percent_of_their_mean_size": 29.9}, "B2GP-PLYP-D3(BJ) against ωB97M-V": {"on_each_member's_sign": {"agree": 4, "disagree": 0}, "on_each_pair's_order": {"agree": 5, "disagree": 0, "too_close_to_tell": 1}, "mean_difference": 0.07, "mean_absolute_difference_as_percent_of_the_mean_size": 1.5, "mean_absolute_difference_in_changes_between_members_as_percent_of_their_mean_size": 33.0}, "CCSD(T) against ωB97M-V": {"on_each_member's_sign": {"agree": 4, "disagree": 0}, "on_each_pair's_order": {"agree": 6, "disagree": 0}, "mean_difference": 0.118, "mean_absolute_difference_as_percent_of_the_mean_size": 1.7, "mean_absolute_difference_in_changes_between_members_as_percent_of_their_mean_size": 8.5}}}, {"quantity": "the adiabatic electron affinity, in eV", "methods_and_checks": ["Single points in PySCF, in a triple-zeta basis with diffuse functions (quadruple zeta for CCSD(T)), on ωB97X-D3(BJ) structures, with a shared spin–orbit shift and, unless the value is vertical, zero-point energy. A member may never have been made. Each ion has the lowest form that any start reached. Other isomers weren't searched for, and may lie lower. The check that follows covers only the members that are marked as within it. On 36 measured adiabatic electron affinities of transition metals' compounds (mostly oxides and carbonyls, with only two halides), ωB97M-V is off by a mean of 0.20 eV (9.8%), which passes the limit of 12% that was set beforehand, as do its trends."], "members": [{"member": "CoCp(C2H4)", "note": "ωB97M-V is 0.45 eV from CCSD(T) for this value, so the main value is unsure. In the reference determinant of CCSD(T), CoCp(C2H4) is a mixture of spins (⟨S²⟩ is 2.24, against 2.00 for a pure triplet), which makes CCSD(T) and B2GP-PLYP-D3(BJ) less sure. Its own record has more doubts.", "ωB97M-V": 0.5, "PBE0-D3(BJ)": 0.46, "r²SCAN-D4": 0.73, "B2GP-PLYP-D3(BJ)": 1.02, "CCSD(T)": 0.95}, {"member": "RhCp(C2H4)", "ωB97M-V": 1.05, "PBE0-D3(BJ)": 1.0, "r²SCAN-D4": 1.06, "B2GP-PLYP-D3(BJ)": 0.95, "CCSD(T)": 1.04}, {"member": "IrCp(C2H4)", "ωB97M-V": 0.92, "PBE0-D3(BJ)": 0.86, "r²SCAN-D4": 0.93, "B2GP-PLYP-D3(BJ)": 0.88, "CCSD(T)": 0.96}, {"member": "CuCp(C2H4)", "note": "CuCp(C2H4)⁻ has 2 stretched or broken Cu–C bonds (3.04, 3.05 Å). So this value isn't comparable with an intact ion's. In ωB97M-V the anion lies above the neutral and a free electron, so it's at best metastable.", "ωB97M-V": -0.2, "PBE0-D3(BJ)": -0.14, "r²SCAN-D4": -0.2, "B2GP-PLYP-D3(BJ)": -0.32, "CCSD(T)": -0.38}], "agreement": {"margin": 0.05, "all methods": {"on_each_member's_sign": {"agree": 4, "disagree": 0}, "on_each_pair's_order": {"agree": 4, "disagree": 2}}, "PBE0-D3(BJ) against ωB97M-V": {"on_each_member's_sign": {"agree": 4, "disagree": 0}, "on_each_pair's_order": {"agree": 6, "disagree": 0}, "mean_difference": -0.0225, "mean_absolute_difference_as_percent_of_the_mean_size": 7.9, "mean_absolute_difference_in_changes_between_members_as_percent_of_their_mean_size": 8.9}, "r²SCAN-D4 against ωB97M-V": {"on_each_member's_sign": {"agree": 4, "disagree": 0}, "on_each_pair's_order": {"agree": 6, "disagree": 0}, "mean_difference": 0.0625, "mean_absolute_difference_as_percent_of_the_mean_size": 9.4, "mean_absolute_difference_in_changes_between_members_as_percent_of_their_mean_size": 16.5}, "B2GP-PLYP-D3(BJ) against ωB97M-V": {"on_each_member's_sign": {"agree": 4, "disagree": 0}, "on_each_pair's_order": {"agree": 4, "disagree": 2}, "mean_difference": 0.065, "mean_absolute_difference_as_percent_of_the_mean_size": 29.2, "mean_absolute_difference_in_changes_between_members_as_percent_of_their_mean_size": 47.5}, "CCSD(T) against ωB97M-V": {"on_each_member's_sign": {"agree": 4, "disagree": 0}, "on_each_pair's_order": {"agree": 5, "disagree": 0, "too_close_to_tell": 1}, "mean_difference": 0.075, "mean_absolute_difference_as_percent_of_the_mean_size": 25.5, "mean_absolute_difference_in_changes_between_members_as_percent_of_their_mean_size": 46.5}}}, {"quantity": "the peak of the total cross section for ionisation by electrons, in Å²", "methods_and_checks": ["The binary-encounter-Bethe (BEB) model, on PySCF's Hartree–Fock orbitals with its threshold moved to DFT's ionisation energy, or on G₀W₀'s levels from ωB97X-D3(BJ). Both have core potentials beyond Ne. On 1 measured peak cross section of a transition metal's compound, BEB on Hartree–Fock's levels is off by 0.30 Å² (2.0%), but that is too few to judge."], "members": [{"member": "CoCp(C2H4)", "note": "In the reference determinant of CCSD(T), CoCp(C2H4) is a mixture of spins (⟨S²⟩ is 2.24, against 2.00 for a pure triplet), which makes CCSD(T) and B2GP-PLYP-D3(BJ) less sure. ", "BEB on Hartree–Fock's levels": 19.0, "BEB on G₀W₀'s levels": 21.8}, {"member": "RhCp(C2H4)", "BEB on Hartree–Fock's levels": 21.9, "BEB on G₀W₀'s levels": 26.1}, {"member": "IrCp(C2H4)", "BEB on Hartree–Fock's levels": 22.5, "BEB on G₀W₀'s levels": 26.6}, {"member": "CuCp(C2H4)", "BEB on Hartree–Fock's levels": 17.7, "BEB on G₀W₀'s levels": 21.3}], "agreement": {"BEB on G₀W₀'s levels against BEB on Hartree–Fock's levels": {"on_each_member's_sign": {"agree": 4, "disagree": 0}, "on_each_pair's_order": {"agree": 6, "disagree": 0}, "mean_difference": 3.68, "mean_absolute_difference_as_percent_of_the_mean_size": 18.1, "mean_absolute_difference_in_changes_between_members_as_percent_of_their_mean_size": 27.2}}}, {"quantity": "the mean static electronic polarisability, in Å³", "methods_and_checks": ["ωB97M-V without its VV10 term, in PySCF, with all electrons in x2c-TZVPPall and diffuse functions. The polarisability is the electronic part alone, from the dipole in small static fields. The check that follows covers only the members that are marked as within it. On 16 measured polarisabilities (of hydrides, halides, three metallocenes and OsO4), ωB97M-V is off by a mean of 0.31 Å³ (3.6%), which passes the limit of 6% that was set beforehand, as do its trends."], "members": [{"member": "CoCp(C2H4)", "note": "In the reference determinant of CCSD(T), CoCp(C2H4) is a mixture of spins (⟨S²⟩ is 2.24, against 2.00 for a pure triplet), which makes CCSD(T) and B2GP-PLYP-D3(BJ) less sure. ", "ωB97M-V": 16.0}, {"member": "RhCp(C2H4)", "ωB97M-V": 16.8}, {"member": "IrCp(C2H4)", "ωB97M-V": 16.9}, {"member": "CuCp(C2H4)", "ωB97M-V": 15.6}]}]}